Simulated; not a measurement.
{"title": "Ligand's removal by a hydrogen atom, on α-cristobalite SiO₂(101) with 4.9 single silanols per nm²: first WF₆ binds at O–H and loses F as HF; and in this step an H atom takes the grafted group's F, as HF", "sort": "ligand's removal by a hydrogen atom", "process": "Steps of this sort occur in a plasma's half-cycle of atomic layer deposition. These molecules and this surface are one of many combinations that were calculated for comparison, and need not be a working process.", "equation": "O–WF₅* + H → O–WF₄* + HF", "notation": "A star marks what is bound to the surface. The atoms before a grafted atom count the surface's hydrogens that its ligands have taken, and it may be bonded to more.", "surface": "α-cristobalite SiO₂(101) with 4.9 single silanols per nm², carrying the product of O–H* + WF₆ → O–WF₅* + HF. Its W atom is bonded to one O of the face's own", "molecules": ["WF₆, tungsten hexafluoride", "H, hydrogen atom", "HF, hydrogen fluoride"], "series": [{"series": "on α-cristobalite SiO₂(101) with 4.9 single silanols per nm²: first MF₆ binds at O–H and loses F as HF; and in this step an H atom takes the grafted group's F, as HF", "what_changes": "the central atom M", "here": "W"}, {"series": "on α-cristobalite SiO₂(101) with 4.9 single silanols per nm²: first WL₆ binds at O–H and loses L as HL; and in this step an H atom takes the grafted group's L, as HL", "what_changes": "the ligand L", "here": "F"}], "method": {"slab": "The slab was cut from the bulk crystal, with two sheets of tetrahedra. Its lowest layers are held at the bulk's places, and their cut bonds are capped with H. Its top was annealed with the learned potential PET-MAD-S 1.6, and r²SCAN+rVV10 then chose among several forms. The cell has r²SCAN+rVV10's own lattice constants. For this record DFT relaxed all but the 40 held atoms of the slab's 117 (WSi₃₂H₁₅O₆₄F₅), in a periodic cell of 12.86 by 12.86 Å at 99° (1.63 nm²) that is 27.5 Å high. Any DFT that went into making the slab beforehand, as for its lattice constants, was done in our DFT code, another plane-wave PAW code.", "dft": "Plane-wave PAW DFT in VASP 6.6.1, with a cutoff of 500 eV, the Γ point alone, Gaussian smearing of 0.01 eV and a dipole correction. Each gas is one molecule in a box, at the same cutoff. The PAW datasets are VASP's F_GW_new, H_GW, O_GW_new, Si and W_sv_GW, whose projectors are applied in real space on slabs. Structures were converged on r²SCAN+rVV10's own forces, to 0.03 eV/Å unless a doubt says otherwise, by our optimiser, in which a learned potential only chooses the next point. Each energy is then a single point from a fresh start, with its total moment held at a whole number. Where a closed shell on a slab had orbitals that polarise easily, or a narrow gap, a start with opposed moments was tried too, and a triplet if that won, if the gap was narrow or, in r²SCAN+rVV10, if one atom had filled and empty levels close together. A molecule with a small gap was tried at other total moments. Other methods began from r²SCAN+rVV10's moments, and on a slab kept an open shell's total. The lowest state is given, and that search can miss a lower one. The values in HSE06-D3(BJ), rev-vdW-DF2 and RPBE are such single points on r²SCAN+rVV10's structures, and not those methods' own minima or saddles. RPBE has no dispersion term, so can put a state that dispersion binds, as it does a large adsorbed molecule, far too high. Short launches in RPBE start each run, seed its spins, and print the charges of r²SCAN+rVV10's orbitals, which they then hold still. Their energies and forces, of which VASP can warn, aren't used.", "search": "The radical was set down by rule at the 2 most open sites, and the path was sought in DFT from there, with no wider search. Each saddle has a negative curvature in DFT, and was followed down on both sides. Another path, or another reaction altogether, may exist.", "clusters": "A value “on a cluster” is the slab's in HSE06-D3(BJ), plus the named method's less HSE06-D3(BJ)'s on H6F5O2SiW, which is cut from each structure around the reacting atoms, with H on its 4 cut bonds. A gas is its own cluster. Those runs are PySCF's, all-electron and scalar-relativistic (X2C), with density fitting and no counterpoise correction. The functionals are in x2c-TZVPPall with added diffuse functions, and the VV10 and rVV10 terms are evaluated on densities that were converged without them. Whatever the cluster leaves out, such as most of a molecule's binding by dispersion, stays the hybrid's. As a test of the cut, the change from r²SCAN+rVV10 to HSE06-D3(BJ) in the barrier differs by 0.00 eV between cluster and slab, or 1% of that value. In six other cases, ωB97M-V's values on a cluster lay a mean 0.07 eV (6%) from its values on the whole slab in our DFT code, mostly binding more, and 0.19 eV (25%) for one adsorption.", "zero_point_terms": "They are harmonic, from the vibrations of 8 atoms at and around the reacting bonds, with all the others held. Each is for r²SCAN+rVV10's own states, and needn't suit a method whose value is between others. DFT's are from central differences of 0.03 Å, which soften the turning of an X–H, so that a free H₂'s or HF's reads up to about 200i cm⁻¹. "}, "known_errors": ["This sort of step hasn't been checked against measurements. Where 17 of our saddles' energies from the gas were set against experiments, mostly for small molecules on silicon and metals, r²SCAN+rVV10 was off by 0.38 eV on average (70% of their mean size), and too low in 16. On the same structures the error was 0.30 eV (55%) in rev-vdW-DF2, 0.28 eV (51%) in RPBE. These checks, and any counts of repeated searches, are from calculations in our DFT code, another code. On our DFT code's structures for 81 cases, VASP's barriers and energies differed from that code's by a mean 0.016 eV in r²SCAN+rVV10 (1.4% of their mean size), by 0.009 eV or less in HSE06-D3(BJ) and RPBE (under 1%), and by 0.031 eV in rev-vdW-DF2 (3%). In the 38 quickest of 64 cases that were repeated whole, r²SCAN+rVV10's values differed by a median 0.013 eV (1%). But three of those searches ended with another path or site, and had values up to fourfold, or 1.5 eV, apart.", "In our DFT code, a finer k-mesh moved barriers and reaction energies by under 0.01 eV on average (under 1%), and by 0.17 eV at most.", "Energies are electronic ones, extrapolated to no smearing, with no zero-point, thermal or entropy terms and no spin–orbit coupling. They hold for this slab and coverage, and the slab's size wasn't varied for this case."], "reacting_bonds": {"site_and_mechanism": "at the ligand's F", "bonds_to_form": ["H118–F113"], "bonds_free_to_break_or_stay": ["W112–F113"]}, "outcome": "One saddle was found on the path.", "values": [{"quantity": "barrier", "definition": "The energy of the saddle less that of the path's start.", "eV": {"r²SCAN+rVV10": 0.35, "HSE06-D3(BJ)": 0.49, "rev-vdW-DF2": 0.25, "RPBE": 0.41, "ωB97M-V on a cluster": 0.64}, "agreement": "The slab's 3 methods with dispersion span 0.24 eV, or 69% of r²SCAN+rVV10's value.", "zero_point_term_to_add_eV": {"r²SCAN+rVV10": 0.01}}, {"quantity": "saddle's energy from the gas", "definition": "The energy of the saddle less that of the reactants apart. It's negative where the saddle lies below the gas's level.", "eV": {"r²SCAN+rVV10": 0.32, "HSE06-D3(BJ)": 0.48, "rev-vdW-DF2": 0.21, "RPBE": 0.42, "ωB97M-V on a cluster": 0.66}, "agreement": "The slab's 3 methods with dispersion agree on the sign, and span 0.27 eV, or 84% of r²SCAN+rVV10's value. RPBE, without dispersion, has the same sign as r²SCAN+rVV10.", "zero_point_term_to_add_eV": {"r²SCAN+rVV10": 0.03}}, {"quantity": "reverse barrier", "definition": "The energy of the saddle less that of the path's end.", "eV": {"r²SCAN+rVV10": 1.39, "HSE06-D3(BJ)": 1.82, "rev-vdW-DF2": 1.19, "RPBE": 1.29, "ωB97M-V on a cluster": 2.25}, "agreement": "The slab's 3 methods with dispersion span 0.63 eV, or 45% of r²SCAN+rVV10's value.", "zero_point_term_to_add_eV": {"r²SCAN+rVV10": -0.2}}, {"quantity": "adsorption energy", "definition": "The energy of the path's start less that of the reactants apart. It's negative where the gas binds, before it reacts. That state is only where the aimed path led, and no other place was searched.", "eV": {"r²SCAN+rVV10": -0.03, "HSE06-D3(BJ)": -0.01, "rev-vdW-DF2": -0.04, "RPBE": 0.02, "ωB97M-V on a cluster": 0.02}, "agreement": "The slab's 3 methods with dispersion agree on the sign, and span 0.03 eV.", "zero_point_term_to_add_eV": {"r²SCAN+rVV10": 0.02}}, {"quantity": "reaction energy", "definition": "The energy of the products apart less that of the reactants apart. It's negative where the step releases energy. The surface after was relaxed from this path's end, and may not be in its lowest form.", "eV": {"r²SCAN+rVV10": -0.92, "HSE06-D3(BJ)": -1.28, "rev-vdW-DF2": -0.9, "RPBE": -0.82, "ωB97M-V on a cluster": -1.53}, "agreement": "The slab's 3 methods with dispersion agree on the sign, and span 0.38 eV, or 41% of r²SCAN+rVV10's value. RPBE, without dispersion, has the same sign as r²SCAN+rVV10.", "zero_point_term_to_add_eV": {"r²SCAN+rVV10": 0.16}}, {"quantity": "reaction energy to the lowest product found", "definition": "The same equation's energy, to the lowest product of a separate search over sites and conformers, which a learned potential proposed and DFT relaxed. No path to that product was calculated. This case's series take this value. Its route or site, before it relaxed: at the ligand's F. In it W112 is bonded to F113, F116, O105, F117, F114 and O97. It's the lower of the two in r²SCAN+rVV10, but in RPBE the product of the plain reaction energy lies lower.", "eV": {"r²SCAN+rVV10": -1.08, "HSE06-D3(BJ)": -1.41, "rev-vdW-DF2": -1.03, "RPBE": -0.78}, "agreement": "The slab's 3 methods with dispersion agree on the sign, and span 0.38 eV, or 35% of r²SCAN+rVV10's value. RPBE, without dispersion, has the same sign as r²SCAN+rVV10."}, {"quantity": "reaction energy before anything leaves", "definition": "The energy of the path's end less that of the reactants apart.", "eV": {"r²SCAN+rVV10": -1.07, "HSE06-D3(BJ)": -1.34, "rev-vdW-DF2": -0.98, "RPBE": -0.87, "ωB97M-V on a cluster": -1.59}, "agreement": "The slab's 3 methods with dispersion agree on the sign, and span 0.36 eV, or 34% of r²SCAN+rVV10's value. RPBE, without dispersion, has the same sign as r²SCAN+rVV10.", "zero_point_term_to_add_eV": {"r²SCAN+rVV10": 0.23}}, {"quantity": "desorption energy of what leaves", "definition": "The energy of the products apart less that of the path's end. It includes the surface's relaxation afterwards, and no barrier to it was searched for.", "eV": {"r²SCAN+rVV10": 0.16, "HSE06-D3(BJ)": 0.06, "rev-vdW-DF2": 0.08, "RPBE": 0.05, "ωB97M-V on a cluster": 0.06}, "agreement": "The slab's 3 methods with dispersion agree on the sign, and span 0.10 eV, or 62% of r²SCAN+rVV10's value. RPBE, without dispersion, has the same sign as r²SCAN+rVV10.", "zero_point_term_to_add_eV": {"r²SCAN+rVV10": -0.07}}], "rate_constants": {"about": "log₁₀ of rates in s⁻¹ over one saddle at one site, by harmonic transition-state theory. Each takes its method's energies, and r²SCAN+rVV10's quantum vibrations of the atoms that the zero-point terms cover, with those under 50 cm⁻¹ raised to that. The spread is that of the methods with dispersion. It isn't the whole error, since tunnelling, other paths, anharmonic motion and the other atoms' entropy are left out. None is given where a barrier is too low for the theory, or from a molecule that the method binds by under 3kT. They haven't been checked against measurements, and aren't rates of growth or etching.", "tables": [{"of": "From the gas over the saddle. It's for a free site and an ideal gas at 1 Torr, and holds while adsorbed molecules mostly desorb again. None is given where they would mostly fill the site.", "rates": [{"celsius": 100, "log10_per_second": {"r²SCAN+rVV10": 0.9, "HSE06-D3(BJ)": -1.2, "rev-vdW-DF2": 2.4, "RPBE": -0.4, "ωB97M-V on a cluster": -3.6}, "spread_in_decades": 6.0}, {"celsius": 200, "log10_per_second": {"r²SCAN+rVV10": 1.9, "HSE06-D3(BJ)": 0.2, "rev-vdW-DF2": 3.1, "RPBE": 0.8, "ωB97M-V on a cluster": -1.7}, "spread_in_decades": 4.8}, {"celsius": 300, "log10_per_second": {"r²SCAN+rVV10": 2.6, "HSE06-D3(BJ)": 1.2, "rev-vdW-DF2": 3.5, "RPBE": 1.7, "ωB97M-V on a cluster": -0.4}, "spread_in_decades": 3.9}, {"celsius": 400, "log10_per_second": {"r²SCAN+rVV10": 3.0, "HSE06-D3(BJ)": 1.8, "rev-vdW-DF2": 3.9, "RPBE": 2.3, "ωB97M-V on a cluster": 0.5}, "spread_in_decades": 3.4}]}]}, "notes": ["HSE06-D3(BJ)'s exact exchange is on VASP's coarser grid (PRECFOCK = Fast). "], "states": {"about": "All of these are r²SCAN+rVV10's, unless a key names another method. An atom's number is its place in the cell, and a bonded neighbour is any atom within about 1.3 times the sum of the covalent radii, which at a saddle can be a mere contact. Energies count from the surface before the step, with any arriving gas far away. An imaginary wavenumber is from DFT's curvature along a direction that the optimiser's model gave, so its size is roughly a lower limit. Stiff vibrations are the harmonic ones above 1300 cm⁻¹, of the atoms around the reacting bonds alone. An atom's moment is that within its Voronoi cell. A slab's gap and edges are those of the whole thin slab at its k-points, surface states and underside included, so they aren't the material's own. Where a molecule has no bound empty level, its LUMO is a state of its box. The dipole is the whole cell's, and is positive where its positive end is on top. Bader's charges are from VASP's smooth valence density, in basins that critic2 found, and in tests lay up to 0.23 e from those of our DFT code (about 6% of Si's, and 10% of H's). ", "in_order": [{"state": "the surface before the step", "is": "a minimum", "lengths_Å": {"W112–F113": 1.85}, "bonded_neighbours_Å": {"W112": "O105 1.83, F114 1.84, F116 1.84, F113 1.85, F115 1.86, F117 1.87", "F113": "W112 1.85"}, "bader_charges_e": {"W112": 3.39, "F113": -0.59}, "gap_eV": {"r²SCAN+rVV10": 3.34, "HSE06-D3(BJ)": 4.5}, "band_edges_from_the_vacuum_eV": {"r²SCAN+rVV10": {"highest_filled": -8.51, "lowest_empty": -5.16}, "HSE06-D3(BJ)": {"highest_filled": -9.4, "lowest_empty": -4.9}}, "dipole_e_Å": -0.3}, {"state": "the arriving gas", "is": "an atom of H", "bonded_neighbours_Å": {"H118": "none"}, "bader_charges_e": {"H118": 0.0}, "moments_muB": {"molecule": 1.0, "H118": 1.0}}, {"state": "the path's start", "is": "a minimum", "energy_eV": -0.03, "lengths_Å": {"H118–F113": 2.86, "W112–F113": 1.85}, "bonded_neighbours_Å": {"W112": "O105 1.83, F114 1.84, F116 1.84, F113 1.85, F115 1.86, F117 1.87", "F113": "W112 1.85", "H118": "none"}, "bader_charges_e": {"W112": 3.39, "F113": -0.59, "H118": 0.01}, "moments_muB": {"cell": 1.0, "H118": 0.98}, "gap_eV": {"r²SCAN+rVV10": 2.75, "HSE06-D3(BJ)": 3.71}, "dipole_e_Å": -0.31}, {"state": "the saddle", "is": "a saddle", "energy_eV": 0.32, "lengths_Å": {"H118–F113": 1.43, "W112–F113": 1.93}, "angles_deg": {"W112–F113–H118": 123}, "imaginary_wavenumber_per_cm": 1100, "bonded_neighbours_Å": {"W112": "O105 1.83, F116 1.84, F114 1.85, F115 1.86, F117 1.89, F113 1.93", "F113": "W112 1.93", "H118": "none"}, "bader_charges_e": {"W112": 3.27, "F113": -0.62, "H118": 0.19}, "moments_muB": {"cell": 1.0, "H118": 0.65, "W112": 0.24}, "gap_eV": {"r²SCAN+rVV10": 1.21, "HSE06-D3(BJ)": 1.83}, "dipole_e_Å": -0.15}, {"state": "the path's end", "is": "a minimum", "energy_eV": -1.07, "lengths_Å": {"H118–F113": 0.94, "W112–F113": 2.32}, "stiff_vibrations_per_cm": [3694], "bonded_neighbours_Å": {"W112": "F116 1.83, F115 1.85, F117 1.91, F114 1.92, F113 2.32, O105 1.84", "F113": "H118 0.94, W112 2.32", "H118": "F113 0.94"}, "bader_charges_e": {"W112": 2.96, "F113": -0.78, "H118": 0.82}, "moments_muB": {"cell": 1.0, "W112": 0.73}, "gap_eV": {"r²SCAN+rVV10": 1.03, "HSE06-D3(BJ)": 2.41}, "dipole_e_Å": 0.31}, {"state": "the surface after the step", "is": "a minimum", "bonded_neighbours_Å": {"W112": "F116 1.85, F115 1.87, F114 1.88, F117 1.95, O105 1.85, O98 2.31"}, "bader_charges_e": {"W112": 2.96}, "moments_muB": {"cell": 1.0, "W112": 0.75}, "gap_eV": {"r²SCAN+rVV10": 0.98, "HSE06-D3(BJ)": 2.4}, "band_edges_from_the_vacuum_eV": {"r²SCAN+rVV10": {"highest_filled": -5.38, "lowest_empty": -4.4}, "HSE06-D3(BJ)": {"highest_filled": -6.46, "lowest_empty": -4.06}}, "dipole_e_Å": -0.64, "other_bonds_since_the_reactants": "O98–W112 formed"}, {"state": "the leaving gas", "is": "a molecule of HF", "lengths_Å": {"H118–F113": 0.92}, "stiff_vibrations_per_cm": [4052], "bonded_neighbours_Å": {"F113": "H118 0.92", "H118": "F113 0.92"}, "bader_charges_e": {"F113": -0.77, "H118": 0.77}, "homo_lumo_gap_eV": {"r²SCAN+rVV10": 9.72, "HSE06-D3(BJ)": 10.73}}]}, "structures": {"about": "Positions in Å of the reacting groups and the atoms that hold them, with the vacuum along +z. The slab is periodic in its plane, so two bonded atoms may be printed a cell apart. The minima and saddles are r²SCAN+rVV10's.", "the path's start": "O105 4.89 11.69 14.23; W112 4.41 11.62 16.00; F113 3.86 11.68 17.77; F114 5.59 10.27 16.39; F115 3.09 10.34 15.71; F116 5.65 12.90 16.44; F117 3.12 12.94 15.67; H118 4.79 9.34 19.11", "the saddle": "O105 4.92 11.68 14.23; W112 4.37 11.73 15.98; F113 3.77 11.92 17.81; F114 5.49 10.39 16.58; F115 3.02 10.46 15.82; F116 5.60 13.02 16.44; F117 3.10 13.05 15.52; H118 4.18 11.03 18.86", "the path's end": "O105 4.97 11.61 14.22; W112 4.32 11.65 15.94; F113 3.94 11.42 18.21; F114 5.36 10.18 16.60; F115 2.85 10.54 16.02; F116 5.52 12.83 16.68; F117 3.13 13.07 15.45; H118 4.52 10.68 18.30"}, "run_times": ["search for the lowest product with the learned potential PET-MAD and D3(BJ), 2 runs (118 to 119 atoms): 458 to 493 s each on 16 vCPUs (AMD EPYC, Intel Xeon).", "first guesses at the step's saddles with the learned potential PET-MAD and D3(BJ) (119 atoms): 653 s on 16 vCPUs (AMD EPYC).", "relaxations with a learned potential, and not DFT (117 atoms): 47 s on one shared H100.", "checks of the proposed structures with the learned potential PET-MAD and D3(BJ) (119 atoms): 50 s on 8 vCPUs (AMD EPYC).", "single points of a molecule or a capped cluster in HSE06-D3(BJ), ωB97M-V, r²SCAN+rVV10, in a triple-zeta basis, in PySCF, 7 runs (1 to 15 atoms): 4 to 572 s each on 8 vCPUs (AMD EPYC, Intel Xeon)."]}